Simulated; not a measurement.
{"material": "amorphous Nb₂O₅ on 4H-SiC", "family": "amorphous insulators on GaN and silicon carbide", "design": {"channel": "4H-SiC", "host": "Nb", "guest": null, "share": 0.4, "nitrogen": 0}, "what": "one periodic stack of amorphous Nb₂O₅ and 4H-SiC(0001), with two interfaces", "formula": "Nb26C120H24O77Si120", "method": "Quenched from the melt with the learned potential PET-MAD, and partly relaxed in r²SCAN with the channel's inner planes held. The barriers use this stack's line-up, HSE06 edges for the channel, and dielectric-dependent PBE0 edges for the vibrating glass. The channel is two mirrored halves, whose backs are capped with hydrogen and face each other across a gap.", "check_against_measurements": {"summary": "Barriers for holes were compared with 18 photoemission values from three groups, mostly of simple oxides on GaN. A change of insulator within one group's values was 0.63 eV off, against 1.03 eV for predicting no change, but among the metal oxides alone it was hardly better than predicting no change. Barriers for electrons failed the same check (1.6 eV off, no better than no change), and oxynitrides, the interface's own dipole and the other properties are unchecked.", "properties": {"barrier for holes": {"bar": "missed, with an error in a change of 0.63 eV, where 0.5 was allowed and predicting no change gives 1.03", "least_change_taken_as_resolved": "0.65 eV"}}, "failed": {"barrier for electrons": "an error in a change of 1.63 eV, against a bar of 0.50 and 1.60 for predicting no change"}}, "caveats": ["The hybrid's gaps of these glasses can miss those of real films by about 2 eV either way. Silica's is 9.9 eV against a measured 8.9 (Afanas'ev and Stesmans, 2000), and MgO's barriers on GaN are 2.3 eV for holes and 0.1 for electrons, against a measured 1.2 and 2.8 (Supardan and colleagues, 2019)."], "caution": "Some of these results are doubtful; see the notes after them.", "quench_ps": 13.8, "barriers_ev": {"electrons": 0.29, "holes": 1.841}, "r2scan_gap_at_one_k_point_ev": 1.978, "largest_force_left_ev_angstrom": 0.814, "structure_from_learned_potential": {"lattice_angstrom": [[9.228, 5.328, 0.0], [-9.228, 5.328, 0.0], [0.0, 0.0, 52.82]], "sites_fractional": [["Si", 0.0022, 0.5049, 0.5173], ["Si", 0.1728, 0.8382, 0.5192], ["Si", 0.9983, 0.9997, 0.5194], ["Si", 0.167, 0.3358, 0.5202], ["Si", 0.3311, 0.6646, 0.5192], ["Si", 0.3354, 0.1662, 0.5185], ["Si", 0.4998, 0.5025, 0.5179], ["Si", 0.6693, 0.8324, 0.5187], ["Si", 0.4987, 0.9979, 0.5184], ["Si", 0.6725, 0.3291, 0.5198], ["Si", 0.8318, 0.6638, 0.5186], ["Si", 0.8319, 0.161, 0.5187], ["C", 0.1693, 0.6704, 0.5064], ["C", 0.3353, 0.0017, 0.5058], ["C", 0.1671, 0.168, 0.5082], ["C", 0.3321, 0.4989, 0.5068], ["C", 0.5004, 0.8308, 0.5078], ["C", 0.5044, 0.3346, 0.5083], ["C", 0.668, 0.6666, 0.5063], ["C", 0.8336, 0.998, 0.5062], ["C", 0.667, 0.1633, 0.5068], ["C", 0.833, 0.4991, 0.507], ["C", 0.0006, 0.8324, 0.5082], ["C", 0.999, 0.3329, 0.5076], ["Si", 0.1675, 0.6678, 0.471], ["Si", 0.3336, 0.0002, 0.4708], ["Si", 0.1666, 0.1671, 0.4717], ["Si", 0.3327, 0.4996, 0.4712], ["Si", 0.4999, 0.8327, 0.4715], ["Si", 0.5011, 0.3334, 0.4716], ["Si", 0.667, 0.6669, 0.4709], ["Si", 0.8332, 0.9996, 0.471], ["Si", 0.6666, 0.1661, 0.4712], ["Si", 0.8328, 0.4997, 0.4711], ["Si", 0.0001, 0.8331, 0.4717], ["Si", 0.9999, 0.333, 0.4715], ["C", 0.1667, 0.5, 0.4593], ["C", 0.3333, 0.8333, 0.4593], ["C", 0.1667, 1.0, 0.4593], ["C", 0.3333, 0.3333, 0.4593], ["C", 0.5, 0.6667, 0.4593], ["C", 0.5, 0.1667, 0.4593], ["C", 0.6667, 0.5, 0.4593], ["C", 0.8333, 0.8333, 0.4593], ["C", 0.6667, 1.0, 0.4593], ["C", 0.8333, 0.3333, 0.4593], ["C", 0.0, 0.6667, 0.4593], ["C", 0.0, 0.1667, 0.4593], ["Si", 0.1667, 0.5, 0.4235], ["Si", 0.3333, 0.8333, 0.4235], ["Si", 0.1667, 1.0, 0.4235], ["Si", 0.3333, 0.3333, 0.4235], ["Si", 0.5, 0.6667, 0.4235], ["Si", 0.5, 0.1667, 0.4235], ["Si", 0.6667, 0.5, 0.4235], ["Si", 0.8333, 0.8333, 0.4235], ["Si", 0.6667, 1.0, 0.4235], ["Si", 0.8333, 0.3333, 0.4235], ["Si", 0.0, 0.6667, 0.4235], ["Si", 0.0, 0.1667, 0.4235], ["C", 0.1667, 0.6667, 0.4115], ["C", 0.3333, 0.0, 0.4115], ["C", 0.1667, 0.1667, 0.4115], ["C", 0.3333, 0.5, 0.4115], ["C", 0.5, 0.8333, 0.4115], ["C", 0.5, 0.3333, 0.4115], ["C", 0.6667, 0.6667, 0.4115], ["C", 0.8333, 0.0, 0.4115], ["C", 0.6667, 0.1667, 0.4115], ["C", 0.8333, 0.5, 0.4115], ["C", 0.0, 0.8333, 0.4115], ["C", 0.0, 0.3333, 0.4115], ["Si", 0.1667, 0.6667, 0.3758], ["Si", 0.3333, 0.0, 0.3758], ["Si", 0.1667, 0.1667, 0.3758], ["Si", 0.3333, 0.5, 0.3758], ["Si", 0.5, 0.8333, 0.3758], ["Si", 0.5, 0.3333, 0.3758], ["Si", 0.6667, 0.6667, 0.3758], ["Si", 0.8333, 0.0, 0.3758], ["Si", 0.6667, 0.1667, 0.3758], ["Si", 0.8333, 0.5, 0.3758], ["Si", 0.0, 0.8333, 0.3758], ["Si", 0.0, 0.3333, 0.3758], ["C", 1.0, 0.5, 0.364], ["C", 0.1667, 0.8333, 0.364], ["C", 0.0, 0.0, 0.364], ["C", 0.1667, 0.3333, 0.364], ["C", 0.3333, 0.6667, 0.364], ["C", 0.3333, 0.1667, 0.364], ["C", 0.5, 0.5, 0.364], ["C", 0.6667, 0.8333, 0.364], ["C", 0.5, 1.0, 0.364], ["C", 0.6667, 0.3333, 0.364], ["C", 0.8333, 0.6667, 0.364], ["C", 0.8333, 0.1667, 0.364], ["Si", 1.0, 0.5, 0.3282], ["Si", 0.1667, 0.8333, 0.3282], ["Si", 0.0, 0.0, 0.3282], ["Si", 0.1667, 0.3333, 0.3282], ["Si", 0.3333, 0.6667, 0.3282], ["Si", 0.3333, 0.1667, 0.3282], ["Si", 0.5, 0.5, 0.3282], ["Si", 0.6667, 0.8333, 0.3282], ["Si", 0.5, 1.0, 0.3282], ["Si", 0.6667, 0.3333, 0.3282], ["Si", 0.8333, 0.6667, 0.3282], ["Si", 0.8333, 0.1667, 0.3282], ["C", 0.1667, 0.6667, 0.3162], ["C", 0.3333, 0.0, 0.3162], ["C", 0.1667, 0.1667, 0.3162], ["C", 0.3333, 0.5, 0.3162], ["C", 0.5, 0.8333, 0.3162], ["C", 0.5, 0.3333, 0.3162], ["C", 0.6667, 0.6667, 0.3162], ["C", 0.8333, 0.0, 0.3162], ["C", 0.6667, 0.1667, 0.3162], ["C", 0.8333, 0.5, 0.3162], ["C", 0.0, 0.8333, 0.3162], ["C", 0.0, 0.3333, 0.3162], ["H", 0.1667, 0.6667, 0.296], ["H", 0.3333, 0.0, 0.296], ["H", 0.1667, 0.1667, 0.296], ["H", 0.3333, 0.5, 0.296], ["H", 0.5, 0.8333, 0.296], ["H", 0.5, 0.3333, 0.296], ["H", 0.6667, 0.6667, 0.296], ["H", 0.8333, 0.0, 0.296], ["H", 0.6667, 0.1667, 0.296], ["H", 0.8333, 0.5, 0.296], ["H", 0.0, 0.8333, 0.296], ["H", 0.0, 0.3333, 0.296], ["Si", 0.9978, 0.5, 0.9997], ["Si", 0.1648, 0.8359, 0.9993], ["Si", 0.0017, 0.0035, 0.9994], ["Si", 0.1671, 0.3322, 0.9994], ["Si", 0.3322, 0.667, 0.0007], ["Si", 0.3384, 0.1698, 0.9985], ["Si", 0.5022, 0.5028, 0.9999], ["Si", 0.6668, 0.8338, 0.0003], ["Si", 0.5046, 0.0025, 0.0001], ["Si", 0.6681, 0.3346, 0.0003], ["Si", 0.8359, 0.6692, 0.0007], ["Si", 0.834, 0.165, 0.0005], ["C", 0.1657, 0.6677, 0.0113], ["C", 0.3351, 0.0011, 0.0107], ["C", 0.1703, 0.1679, 0.0113], ["C", 0.3333, 0.4999, 0.0115], ["C", 0.4998, 0.8335, 0.0121], ["C", 0.5013, 0.336, 0.0116], ["C", 0.6679, 0.6681, 0.0118], ["C", 0.8336, 0.9989, 0.0122], ["C", 0.669, 0.1683, 0.0123], ["C", 0.8338, 0.501, 0.0122], ["C", 0.0009, 0.8371, 0.012], ["C", 0.0009, 0.3343, 0.0112], ["Si", 0.1663, 0.6669, 0.0474], ["Si", 0.3334, 0.0003, 0.0471], ["Si", 0.1676, 0.1668, 0.0472], ["Si", 0.3331, 0.4995, 0.0475], ["Si", 0.4999, 0.8335, 0.0478], ["Si", 0.4999, 0.3338, 0.0474], ["Si", 0.6669, 0.6669, 0.0477], ["Si", 0.8334, 0.9995, 0.0477], ["Si", 0.6671, 0.167, 0.0478], ["Si", 0.8334, 0.5, 0.0477], ["Si", 0.0003, 0.8344, 0.0476], ["Si", 0.0001, 0.3336, 0.0474], ["C", 0.1667, 0.5, 0.0595], ["C", 0.3333, 0.8333, 0.0595], ["C", 0.1667, 1.0, 0.0595], ["C", 0.3333, 0.3333, 0.0595], ["C", 0.5, 0.6667, 0.0595], ["C", 0.5, 0.1667, 0.0595], ["C", 0.6667, 0.5, 0.0595], ["C", 0.8333, 0.8333, 0.0595], ["C", 0.6667, 1.0, 0.0595], ["C", 0.8333, 0.3333, 0.0595], ["C", 0.0, 0.6667, 0.0595], ["C", 0.0, 0.1667, 0.0595], ["Si", 0.1667, 0.5, 0.0953], ["Si", 0.3333, 0.8333, 0.0953], ["Si", 0.1667, 1.0, 0.0953], ["Si", 0.3333, 0.3333, 0.0953], ["Si", 0.5, 0.6667, 0.0953], ["Si", 0.5, 0.1667, 0.0953], ["Si", 0.6667, 0.5, 0.0953], ["Si", 0.8333, 0.8333, 0.0953], ["Si", 0.6667, 1.0, 0.0953], ["Si", 0.8333, 0.3333, 0.0953], ["Si", 0.0, 0.6667, 0.0953], ["Si", 0.0, 0.1667, 0.0953], ["C", 0.1667, 0.6667, 0.1073], ["C", 0.3333, 0.0, 0.1073], ["C", 0.1667, 0.1667, 0.1073], ["C", 0.3333, 0.5, 0.1073], ["C", 0.5, 0.8333, 0.1073], ["C", 0.5, 0.3333, 0.1073], ["C", 0.6667, 0.6667, 0.1073], ["C", 0.8333, 0.0, 0.1073], ["C", 0.6667, 0.1667, 0.1073], ["C", 0.8333, 0.5, 0.1073], ["C", 0.0, 0.8333, 0.1073], ["C", 0.0, 0.3333, 0.1073], ["Si", 0.1667, 0.6667, 0.143], ["Si", 0.3333, 0.0, 0.143], ["Si", 0.1667, 0.1667, 0.143], ["Si", 0.3333, 0.5, 0.143], ["Si", 0.5, 0.8333, 0.143], ["Si", 0.5, 0.3333, 0.143], ["Si", 0.6667, 0.6667, 0.143], ["Si", 0.8333, 0.0, 0.143], ["Si", 0.6667, 0.1667, 0.143], ["Si", 0.8333, 0.5, 0.143], ["Si", 0.0, 0.8333, 0.143], ["Si", 0.0, 0.3333, 0.143], ["C", 1.0, 0.5, 0.1548], ["C", 0.1667, 0.8333, 0.1548], ["C", 0.0, 0.0, 0.1548], ["C", 0.1667, 0.3333, 0.1548], ["C", 0.3333, 0.6667, 0.1548], ["C", 0.3333, 0.1667, 0.1548], ["C", 0.5, 0.5, 0.1548], ["C", 0.6667, 0.8333, 0.1548], ["C", 0.5, 1.0, 0.1548], ["C", 0.6667, 0.3333, 0.1548], ["C", 0.8333, 0.6667, 0.1548], ["C", 0.8333, 0.1667, 0.1548], ["Si", 1.0, 0.5, 0.1907], ["Si", 0.1667, 0.8333, 0.1907], ["Si", 0.0, 0.0, 0.1907], ["Si", 0.1667, 0.3333, 0.1907], ["Si", 0.3333, 0.6667, 0.1907], ["Si", 0.3333, 0.1667, 0.1907], ["Si", 0.5, 0.5, 0.1907], ["Si", 0.6667, 0.8333, 0.1907], ["Si", 0.5, 1.0, 0.1907], ["Si", 0.6667, 0.3333, 0.1907], ["Si", 0.8333, 0.6667, 0.1907], ["Si", 0.8333, 0.1667, 0.1907], ["C", 0.1667, 0.6667, 0.2026], ["C", 0.3333, 0.0, 0.2026], ["C", 0.1667, 0.1667, 0.2026], ["C", 0.3333, 0.5, 0.2026], ["C", 0.5, 0.8333, 0.2026], ["C", 0.5, 0.3333, 0.2026], ["C", 0.6667, 0.6667, 0.2026], ["C", 0.8333, 0.0, 0.2026], ["C", 0.6667, 0.1667, 0.2026], ["C", 0.8333, 0.5, 0.2026], ["C", 0.0, 0.8333, 0.2026], ["C", 0.0, 0.3333, 0.2026], ["H", 0.1667, 0.6667, 0.2229], ["H", 0.3333, 0.0, 0.2229], ["H", 0.1667, 0.1667, 0.2229], ["H", 0.3333, 0.5, 0.2229], ["H", 0.5, 0.8333, 0.2229], ["H", 0.5, 0.3333, 0.2229], ["H", 0.6667, 0.6667, 0.2229], ["H", 0.8333, 0.0, 0.2229], ["H", 0.6667, 0.1667, 0.2229], ["H", 0.8333, 0.5, 0.2229], ["H", 0.0, 0.8333, 0.2229], ["H", 0.0, 0.3333, 0.2229], ["O", 0.6561, 0.6552, 0.9003], ["Nb", 0.139, 0.5021, 0.5701], ["O", 0.8374, 0.4261, 0.8913], ["O", 0.5442, 0.8333, 0.9267], ["O", 0.5063, 0.5269, 0.5488], ["O", 0.5474, 0.3458, 0.9218], ["Nb", 0.1951, 0.9386, 0.6751], ["Nb", 0.8476, 0.2098, 0.7998], ["O", 0.4869, 0.9953, 0.5493], ["O", 0.6897, 0.1808, 0.9302], ["O", 0.4422, 0.5597, 0.8604], ["O", 0.403, 0.0349, 0.8079], ["O", 0.2401, 0.9026, 0.5988], ["O", 0.9408, 0.9812, 0.8769], ["O", 0.1976, 0.8636, 0.5497], ["O", 0.4957, 0.3341, 0.8184], ["O", 0.372, 0.7713, 0.8859], ["Nb", 0.6765, 0.0084, 0.9448], ["O", 0.2428, 0.3348, 0.8297], ["Nb", 0.8416, 0.9873, 0.5758], ["O", 0.1581, 0.3196, 0.9683], ["Nb", 0.2803, 0.0315, 0.7412], ["O", 0.2932, 0.8855, 0.75], ["O", 0.9798, 0.9992, 0.55], ["O", 0.2449, 0.8202, 0.6542], ["O", 0.7884, 0.797, 0.7594], ["O", 0.6515, 0.8304, 0.9689], ["Nb", 0.7547, 0.5613, 0.8864], ["O", 0.6947, 0.1009, 0.8843], ["O", 0.9949, 0.3148, 0.9273], ["O", 0.0138, 0.5271, 0.5483], ["O", 0.3623, 0.1799, 0.9677], ["Nb", 0.032, 0.1744, 0.9438], ["O", 0.5352, 0.13, 0.5904], ["O", 0.7535, 0.0724, 0.594], ["O", 0.1331, 0.9987, 0.8469], ["O", 0.7491, 0.8014, 0.5925], ["Nb", 0.7597, 0.2456, 0.5796], ["O", 0.8211, 0.1379, 0.5496], ["O", 0.9667, 0.8306, 0.804], ["O", 0.8974, 0.0812, 0.7821], ["Nb", 0.3524, 0.0203, 0.571], ["Nb", 0.994, 0.6621, 0.9488], ["O", 0.3059, 0.2321, 0.8734], ["O", 0.3028, 0.0425, 0.7043], ["Nb", 0.1235, 0.6958, 0.627], ["O", 0.7388, 0.3624, 0.6034], ["Nb", 0.8487, 0.2691, 0.9018], ["O", 0.8499, 0.6711, 0.97], ["O", 0.9948, 0.3784, 0.7995], ["O", 0.6822, 0.8266, 0.55], ["O", 0.172, 0.7067, 0.9278], ["Nb", 0.5197, 0.2147, 0.9437], ["O", 0.0259, 0.8282, 0.6862], ["O", 0.9597, 0.2317, 0.8776], ["Nb", 0.5306, 0.2982, 0.6089], ["O", 0.3368, 0.6614, 0.969], ["O", 0.6463, 0.855, 0.8698], ["O", 0.5042, 0.5235, 0.9686], ["O", 0.836, 0.1469, 0.9698], ["O", 0.1734, 0.9114, 0.8919], ["O", 0.698, 0.3192, 0.5504], ["O", 0.4177, 0.1918, 0.7614], ["O", 0.8741, 0.6938, 0.8605], ["O", 0.001, 0.5407, 0.6415], ["O", 0.6906, 0.2316, 0.7872], ["O", 0.3185, 0.1609, 0.5986], ["O", 0.1662, 0.3567, 0.5513], ["Nb", 0.6629, 0.636, 0.5715], ["O", 0.9877, 0.5079, 0.9684], ["O", 0.0953, 0.9975, 0.7521], ["O", 0.8403, 0.0341, 0.928], ["O", 0.5142, 0.2855, 0.6408], ["O", 0.5302, 0.0135, 0.9693], ["Nb", 0.509, 0.6931, 0.8861], ["O", 0.0151, 0.7976, 0.6223], ["Nb", 0.2965, 0.8543, 0.9075], ["O", 0.3062, 0.646, 0.5499], ["O", 0.3406, 0.1593, 0.5496], ["O", 0.6103, 0.436, 0.8672], ["O", 0.1774, 0.0583, 0.6484], ["O", 0.8329, 0.9394, 0.8326], ["O", 0.8911, 0.6407, 0.9203], ["Nb", 0.4716, 0.6513, 0.9477], ["O", 0.5809, 0.4943, 0.5962], ["O", 0.8099, 0.6463, 0.5504], ["O", 0.6613, 0.3301, 0.9696], ["O", 0.0069, 0.0241, 0.9686], ["Nb", 0.1372, 0.0001, 0.6146], ["O", 0.1329, 0.1387, 0.9179], ["O", 0.3907, 0.5626, 0.9183], ["O", 0.7898, 0.1551, 0.8342], ["Nb", 0.807, 0.0544, 0.8621], ["O", 0.4092, 0.0249, 0.9245], ["Nb", 0.9349, 0.9269, 0.775], ["O", 0.0041, 0.0417, 0.5994], ["Nb", 0.1394, 0.0646, 0.8842], ["O", 0.1944, 0.6139, 0.5999], ["O", 0.1433, 0.8275, 0.9686], ["Nb", 0.5012, 0.2014, 0.7944], ["O", 0.9628, 0.3478, 0.585], ["Nb", 0.9489, 0.8619, 0.8386], ["Nb", 0.3955, 0.3686, 0.8459]]}, "structure_after_r2scan": {"lattice_angstrom": [[9.228, 5.328, 0.0], [-9.228, 5.328, 0.0], [0.0, 0.0, 52.82]], "sites_fractional": [["Si", 0.0009, 0.5048, 0.5173], ["Si", 0.1707, 0.8379, 0.5191], ["Si", 0.9969, 0.9999, 0.5194], ["Si", 0.1658, 0.336, 0.5201], ["Si", 0.3296, 0.6644, 0.5191], ["Si", 0.3343, 0.1667, 0.5186], ["Si", 0.499, 0.5033, 0.518], ["Si", 0.6678, 0.8328, 0.5186], ["Si", 0.4973, 0.9979, 0.5184], ["Si", 0.6713, 0.3296, 0.5197], ["Si", 0.8306, 0.6638, 0.5187], ["Si", 0.8307, 0.1615, 0.5186], ["C", 0.168, 0.6704, 0.5064], ["C", 0.3341, 0.002, 0.5059], ["C", 0.1661, 0.168, 0.5083], ["C", 0.3314, 0.4992, 0.5068], ["C", 0.499, 0.831, 0.5078], ["C", 0.5033, 0.3351, 0.5084], ["C", 0.6672, 0.6671, 0.5063], ["C", 0.8325, 0.9985, 0.5063], ["C", 0.6656, 0.1635, 0.5068], ["C", 0.832, 0.4994, 0.5069], ["C", 0.9992, 0.8327, 0.5082], ["C", 0.998, 0.3332, 0.5075], ["Si", 0.1673, 0.6678, 0.471], ["Si", 0.3334, 0.0002, 0.4709], ["Si", 0.1664, 0.1671, 0.4717], ["Si", 0.3325, 0.4996, 0.4712], ["Si", 0.4997, 0.8326, 0.4715], ["Si", 0.5009, 0.3335, 0.4717], ["Si", 0.667, 0.667, 0.4709], ["Si", 0.833, 0.9995, 0.471], ["Si", 0.6663, 0.166, 0.4712], ["Si", 0.8327, 0.4997, 0.4711], ["Si", 0.9998, 0.8331, 0.4717], ["Si", 0.9996, 0.333, 0.4714], ["C", 0.1667, 0.5, 0.4593], ["C", 0.3333, 0.8333, 0.4593], ["C", 0.1667, 1.0, 0.4593], ["C", 0.3333, 0.3333, 0.4593], ["C", 0.5, 0.6667, 0.4593], ["C", 0.5, 0.1667, 0.4593], ["C", 0.6667, 0.5, 0.4593], ["C", 0.8333, 0.8333, 0.4593], ["C", 0.6667, 1.0, 0.4593], ["C", 0.8333, 0.3333, 0.4593], ["C", 0.0, 0.6667, 0.4593], ["C", 0.0, 0.1667, 0.4593], ["Si", 0.1667, 0.5, 0.4235], ["Si", 0.3333, 0.8333, 0.4235], ["Si", 0.1667, 1.0, 0.4235], ["Si", 0.3333, 0.3333, 0.4235], ["Si", 0.5, 0.6667, 0.4235], ["Si", 0.5, 0.1667, 0.4235], ["Si", 0.6667, 0.5, 0.4235], ["Si", 0.8333, 0.8333, 0.4235], ["Si", 0.6667, 1.0, 0.4235], ["Si", 0.8333, 0.3333, 0.4235], ["Si", 0.0, 0.6667, 0.4235], ["Si", 0.0, 0.1667, 0.4235], ["C", 0.1667, 0.6667, 0.4115], ["C", 0.3333, 0.0, 0.4115], ["C", 0.1667, 0.1667, 0.4115], ["C", 0.3333, 0.5, 0.4115], ["C", 0.5, 0.8333, 0.4115], ["C", 0.5, 0.3333, 0.4115], ["C", 0.6667, 0.6667, 0.4115], ["C", 0.8333, 0.0, 0.4115], ["C", 0.6667, 0.1667, 0.4115], ["C", 0.8333, 0.5, 0.4115], ["C", 0.0, 0.8333, 0.4115], ["C", 0.0, 0.3333, 0.4115], ["Si", 0.1667, 0.6667, 0.3758], ["Si", 0.3333, 0.0, 0.3758], ["Si", 0.1667, 0.1667, 0.3758], ["Si", 0.3333, 0.5, 0.3758], ["Si", 0.5, 0.8333, 0.3758], ["Si", 0.5, 0.3333, 0.3758], ["Si", 0.6667, 0.6667, 0.3758], ["Si", 0.8333, 0.0, 0.3758], ["Si", 0.6667, 0.1667, 0.3758], ["Si", 0.8333, 0.5, 0.3758], ["Si", 0.0, 0.8333, 0.3758], ["Si", 0.0, 0.3333, 0.3758], ["C", 1.0, 0.5, 0.364], ["C", 0.1667, 0.8333, 0.364], ["C", 0.0, 0.0, 0.364], ["C", 0.1667, 0.3333, 0.364], ["C", 0.3333, 0.6667, 0.364], ["C", 0.3333, 0.1667, 0.364], ["C", 0.5, 0.5, 0.364], ["C", 0.6667, 0.8333, 0.364], ["C", 0.5, 1.0, 0.364], ["C", 0.6667, 0.3333, 0.364], ["C", 0.8333, 0.6667, 0.364], ["C", 0.8333, 0.1667, 0.364], ["Si", 1.0, 0.5, 0.3282], ["Si", 0.1667, 0.8333, 0.3282], ["Si", 0.0, 0.0, 0.3282], ["Si", 0.1667, 0.3333, 0.3282], ["Si", 0.3333, 0.6667, 0.3282], ["Si", 0.3333, 0.1667, 0.3282], ["Si", 0.5, 0.5, 0.3282], ["Si", 0.6667, 0.8333, 0.3282], ["Si", 0.5, 1.0, 0.3282], ["Si", 0.6667, 0.3333, 0.3282], ["Si", 0.8333, 0.6667, 0.3282], ["Si", 0.8333, 0.1667, 0.3282], ["C", 0.1667, 0.6667, 0.3162], ["C", 0.3333, 0.0, 0.3162], ["C", 0.1667, 0.1667, 0.3162], ["C", 0.3333, 0.5, 0.3162], ["C", 0.5, 0.8333, 0.3162], ["C", 0.5, 0.3333, 0.3162], ["C", 0.6667, 0.6667, 0.3162], ["C", 0.8333, 0.0, 0.3162], ["C", 0.6667, 0.1667, 0.3162], ["C", 0.8333, 0.5, 0.3162], ["C", 0.0, 0.8333, 0.3162], ["C", 0.0, 0.3333, 0.3162], ["H", 0.1667, 0.6667, 0.296], ["H", 0.3333, 0.0, 0.296], ["H", 0.1667, 0.1667, 0.296], ["H", 0.3333, 0.5, 0.296], ["H", 0.5, 0.8333, 0.296], ["H", 0.5, 0.3333, 0.296], ["H", 0.6667, 0.6667, 0.296], ["H", 0.8333, 0.0, 0.296], ["H", 0.6667, 0.1667, 0.296], ["H", 0.8333, 0.5, 0.296], ["H", 0.0, 0.8333, 0.296], ["H", 0.0, 0.3333, 0.296], ["Si", 0.9975, 0.4985, 0.0001], ["Si", 0.1639, 0.834, 0.9996], ["Si", 0.0002, 0.0003, 0.9998], ["Si", 0.1654, 0.3297, 0.9993], ["Si", 0.3315, 0.6651, 0.001], ["Si", 0.3383, 0.169, 0.9986], ["Si", 0.5004, 0.5013, 0.9998], ["Si", 0.6652, 0.8321, 0.0001], ["Si", 0.5035, 0.0022, 0.0004], ["Si", 0.6677, 0.3334, 0.0007], ["Si", 0.8351, 0.6674, 0.0008], ["Si", 0.833, 0.1635, 0.0006], ["C", 0.1654, 0.6665, 0.0115], ["C", 0.334, 0.0002, 0.0108], ["C", 0.1695, 0.1661, 0.0112], ["C", 0.3317, 0.4976, 0.0116], ["C", 0.499, 0.8328, 0.012], ["C", 0.5008, 0.3352, 0.0116], ["C", 0.6671, 0.6668, 0.0115], ["C", 0.8324, 0.9972, 0.0121], ["C", 0.6688, 0.1675, 0.0125], ["C", 0.8332, 0.4997, 0.0124], ["C", 0.9999, 0.8351, 0.0122], ["C", 0.0001, 0.3326, 0.0112], ["Si", 0.1663, 0.6667, 0.0475], ["Si", 0.3331, 1.0, 0.0471], ["Si", 0.1676, 0.1665, 0.0472], ["Si", 0.3327, 0.4989, 0.0475], ["Si", 0.4999, 0.8335, 0.0477], ["Si", 0.4998, 0.3337, 0.0474], ["Si", 0.6668, 0.6667, 0.0475], ["Si", 0.8329, 0.9989, 0.0477], ["Si", 0.6672, 0.1668, 0.0479], ["Si", 0.8332, 0.4997, 0.0478], ["Si", 0.0, 0.834, 0.0477], ["Si", 0.9999, 0.3333, 0.0474], ["C", 0.1667, 0.5, 0.0595], ["C", 0.3333, 0.8333, 0.0595], ["C", 0.1667, 1.0, 0.0595], ["C", 0.3333, 0.3333, 0.0595], ["C", 0.5, 0.6667, 0.0595], ["C", 0.5, 0.1667, 0.0595], ["C", 0.6667, 0.5, 0.0595], ["C", 0.8333, 0.8333, 0.0595], ["C", 0.6667, 1.0, 0.0595], ["C", 0.8333, 0.3333, 0.0595], ["C", 0.0, 0.6667, 0.0595], ["C", 0.0, 0.1667, 0.0595], ["Si", 0.1667, 0.5, 0.0953], ["Si", 0.3333, 0.8333, 0.0953], ["Si", 0.1667, 1.0, 0.0953], ["Si", 0.3333, 0.3333, 0.0953], ["Si", 0.5, 0.6667, 0.0953], ["Si", 0.5, 0.1667, 0.0953], ["Si", 0.6667, 0.5, 0.0953], ["Si", 0.8333, 0.8333, 0.0953], ["Si", 0.6667, 1.0, 0.0953], ["Si", 0.8333, 0.3333, 0.0953], ["Si", 0.0, 0.6667, 0.0953], ["Si", 0.0, 0.1667, 0.0953], ["C", 0.1667, 0.6667, 0.1073], ["C", 0.3333, 0.0, 0.1073], ["C", 0.1667, 0.1667, 0.1073], ["C", 0.3333, 0.5, 0.1073], ["C", 0.5, 0.8333, 0.1073], ["C", 0.5, 0.3333, 0.1073], ["C", 0.6667, 0.6667, 0.1073], ["C", 0.8333, 0.0, 0.1073], ["C", 0.6667, 0.1667, 0.1073], ["C", 0.8333, 0.5, 0.1073], ["C", 0.0, 0.8333, 0.1073], ["C", 0.0, 0.3333, 0.1073], ["Si", 0.1667, 0.6667, 0.143], ["Si", 0.3333, 0.0, 0.143], ["Si", 0.1667, 0.1667, 0.143], ["Si", 0.3333, 0.5, 0.143], ["Si", 0.5, 0.8333, 0.143], ["Si", 0.5, 0.3333, 0.143], ["Si", 0.6667, 0.6667, 0.143], ["Si", 0.8333, 0.0, 0.143], ["Si", 0.6667, 0.1667, 0.143], ["Si", 0.8333, 0.5, 0.143], ["Si", 0.0, 0.8333, 0.143], ["Si", 0.0, 0.3333, 0.143], ["C", 1.0, 0.5, 0.1548], ["C", 0.1667, 0.8333, 0.1548], ["C", 0.0, 0.0, 0.1548], ["C", 0.1667, 0.3333, 0.1548], ["C", 0.3333, 0.6667, 0.1548], ["C", 0.3333, 0.1667, 0.1548], ["C", 0.5, 0.5, 0.1548], ["C", 0.6667, 0.8333, 0.1548], ["C", 0.5, 1.0, 0.1548], ["C", 0.6667, 0.3333, 0.1548], ["C", 0.8333, 0.6667, 0.1548], ["C", 0.8333, 0.1667, 0.1548], ["Si", 1.0, 0.5, 0.1907], ["Si", 0.1667, 0.8333, 0.1907], ["Si", 0.0, 0.0, 0.1907], ["Si", 0.1667, 0.3333, 0.1907], ["Si", 0.3333, 0.6667, 0.1907], ["Si", 0.3333, 0.1667, 0.1907], ["Si", 0.5, 0.5, 0.1907], ["Si", 0.6667, 0.8333, 0.1907], ["Si", 0.5, 1.0, 0.1907], ["Si", 0.6667, 0.3333, 0.1907], ["Si", 0.8333, 0.6667, 0.1907], ["Si", 0.8333, 0.1667, 0.1907], ["C", 0.1667, 0.6667, 0.2026], ["C", 0.3333, 0.0, 0.2026], ["C", 0.1667, 0.1667, 0.2026], ["C", 0.3333, 0.5, 0.2026], ["C", 0.5, 0.8333, 0.2026], ["C", 0.5, 0.3333, 0.2026], ["C", 0.6667, 0.6667, 0.2026], ["C", 0.8333, 0.0, 0.2026], ["C", 0.6667, 0.1667, 0.2026], ["C", 0.8333, 0.5, 0.2026], ["C", 0.0, 0.8333, 0.2026], ["C", 0.0, 0.3333, 0.2026], ["H", 0.1667, 0.6667, 0.2229], ["H", 0.3333, 0.0, 0.2229], ["H", 0.1667, 0.1667, 0.2229], ["H", 0.3333, 0.5, 0.2229], ["H", 0.5, 0.8333, 0.2229], ["H", 0.5, 0.3333, 0.2229], ["H", 0.6667, 0.6667, 0.2229], ["H", 0.8333, 0.0, 0.2229], ["H", 0.6667, 0.1667, 0.2229], ["H", 0.8333, 0.5, 0.2229], ["H", 0.0, 0.8333, 0.2229], ["H", 0.0, 0.3333, 0.2229], ["O", 0.6214, 0.6281, 0.9046], ["Nb", 0.1368, 0.5013, 0.5697], ["O", 0.8188, 0.4022, 0.8923], ["O", 0.5122, 0.8345, 0.9285], ["O", 0.5053, 0.528, 0.5488], ["O", 0.5725, 0.3576, 0.9218], ["Nb", 0.1577, 0.9167, 0.675], ["Nb", 0.7702, 0.0667, 0.8025], ["O", 0.4844, 0.9936, 0.5494], ["O", 0.6906, 0.1803, 0.9318], ["O", 0.4192, 0.5218, 0.8601], ["O", 0.3406, 0.966, 0.8117], ["O", 0.2431, 0.9116, 0.5996], ["O", 0.9292, 0.9629, 0.8778], ["O", 0.1937, 0.8624, 0.5497], ["O", 0.4755, 0.2728, 0.8201], ["O", 0.3646, 0.7532, 0.8854], ["Nb", 0.6699, 0.0027, 0.9455], ["O", 0.2319, 0.295, 0.8292], ["Nb", 0.8396, 0.9903, 0.5754], ["O", 0.1542, 0.3117, 0.9682], ["Nb", 0.2193, 0.9574, 0.7443], ["O", 0.2403, 0.8119, 0.7496], ["O", 0.9781, 0.9989, 0.5501], ["O", 0.2141, 0.8021, 0.6551], ["O", 0.7432, 0.6489, 0.7624], ["O", 0.6472, 0.8283, 0.9686], ["Nb", 0.715, 0.5211, 0.8925], ["O", 0.6809, 0.0635, 0.8898], ["O", 0.9919, 0.3026, 0.9264], ["O", 0.0114, 0.5261, 0.5483], ["O", 0.3648, 0.182, 0.9676], ["Nb", 0.0273, 0.1628, 0.9445], ["O", 0.5299, 0.1333, 0.5899], ["O", 0.7457, 0.0712, 0.5936], ["O", 0.1048, 0.9335, 0.8504], ["O", 0.7516, 0.8057, 0.5923], ["Nb", 0.7561, 0.2466, 0.5796], ["O", 0.8203, 0.1391, 0.5495], ["O", 0.8975, 0.7509, 0.8106], ["O", 0.7605, 0.9118, 0.7816], ["Nb", 0.3487, 0.0184, 0.5705], ["Nb", 0.9946, 0.6583, 0.9496], ["O", 0.2884, 0.1913, 0.8729], ["O", 0.2398, 0.9881, 0.7079], ["Nb", 0.1089, 0.6962, 0.6249], ["O", 0.7337, 0.3632, 0.6032], ["Nb", 0.8409, 0.2523, 0.9026], ["O", 0.8491, 0.6672, 0.97], ["O", 0.932, 0.2141, 0.7955], ["O", 0.6795, 0.8275, 0.55], ["O", 0.1805, 0.7021, 0.9297], ["Nb", 0.5221, 0.2152, 0.9442], ["O", 0.979, 0.8084, 0.6811], ["O", 0.9368, 0.2151, 0.8754], ["Nb", 0.5258, 0.3006, 0.6085], ["O", 0.3351, 0.6563, 0.9695], ["O", 0.6366, 0.8176, 0.8691], ["O", 0.4977, 0.5191, 0.9685], ["O", 0.8337, 0.1431, 0.9698], ["O", 0.1754, 0.8921, 0.8963], ["O", 0.6973, 0.321, 0.5503], ["O", 0.3632, 0.1111, 0.7649], ["O", 0.83, 0.669, 0.8669], ["O", 0.9737, 0.5387, 0.6367], ["O", 0.6266, 0.1115, 0.7897], ["O", 0.3128, 0.1674, 0.599], ["O", 0.1624, 0.3553, 0.5511], ["Nb", 0.6624, 0.6393, 0.5712], ["O", 0.9883, 0.5046, 0.9688], ["O", 0.0335, 0.9092, 0.7578], ["O", 0.8318, 0.0214, 0.9288], ["O", 0.5097, 0.2832, 0.6405], ["O", 0.5277, 0.0171, 0.9696], ["Nb", 0.4849, 0.6605, 0.8847], ["O", 0.0074, 0.8041, 0.6188], ["Nb", 0.3134, 0.8456, 0.9104], ["O", 0.3034, 0.6457, 0.5498], ["O", 0.3393, 0.16, 0.5498], ["O", 0.5858, 0.4079, 0.8697], ["O", 0.1681, 0.0545, 0.6489], ["O", 0.8393, 0.9469, 0.8319], ["O", 0.8896, 0.6285, 0.921], ["Nb", 0.4645, 0.6454, 0.9473], ["O", 0.5793, 0.4984, 0.596], ["O", 0.8094, 0.6478, 0.5505], ["O", 0.6614, 0.3281, 0.97], ["O", 0.0027, 0.0151, 0.9688], ["Nb", 0.1337, 0.0089, 0.6146], ["O", 0.1221, 0.1203, 0.9184], ["O", 0.3687, 0.555, 0.919], ["O", 0.7168, 0.0926, 0.8373], ["Nb", 0.7841, 0.0293, 0.864], ["O", 0.4115, 0.0327, 0.9249], ["Nb", 0.8593, 0.8055, 0.7776], ["O", 0.0013, 0.0526, 0.5993], ["Nb", 0.1269, 0.0303, 0.886], ["O", 0.1877, 0.6165, 0.5993], ["O", 0.1433, 0.8261, 0.9688], ["Nb", 0.4569, 0.1236, 0.7968], ["O", 0.9588, 0.3484, 0.5851], ["Nb", 0.9134, 0.8256, 0.8438], ["Nb", 0.3829, 0.3292, 0.8457]]}, "definitions": "The barrier for holes is the channel's valence edge less the insulator's, and that for electrons is the insulator's conduction edge less the channel's. By our own rule, the glass's valence edge passes over one filled level for every 20 anions, which in oxides usually puts it 0.2 to 0.7 eV under the highest, and with nitrogen can put it further. Its conduction edge passes over up to as many empty levels that are spread over fewer than ten atoms.", "notes_on_the_results": {"known_limit": "Against 12 measured cases on GaN and SiC, ten of this method's conduction edges were within about 0.8 eV, as often high as low. MgO's was about 3 eV too low, and that of an oxide of Al and Ti 1.5 eV too high. So a change in the barrier for electrons between insulators was no better than predicting none. "}, "run_times": ["r²SCAN and HSE06 on the channel's crystal (8 atoms): 8 s on 16 vCPUs (Intel Xeon).", "melt, quench and vibrations of the glass with PET-MAD, 6 runs (98 atoms): 1,696 to 1,790 s each on 4 vCPUs (Intel Xeon).", "r²SCAN relaxation of the glass in the DFT code, 6 runs (98 atoms): 217 to 749 s each on 16 vCPUs (AMD EPYC, Intel Xeon).", "levels of the glass in the DFT code, once with HSE06 and twice with dielectric-dependent PBE0, 6 runs (98 atoms): 242 to 459 s each on 16 vCPUs (AMD EPYC).", "melt and quench of the insulator on the channel with PET-MAD, 10 runs (271 atoms): 663 to 1,273 s each on 16 vCPUs (AMD EPYC, Intel Xeon).", "r²SCAN relaxation of the stack in the DFT code, 10 runs (367 atoms): 228 to 812 s each on 16 vCPUs (AMD EPYC)."]}